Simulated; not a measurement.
{"formula": "CaCuF4", "space_group": "I4/mcm", "property": "relaxed structure and formation energy", "method": {"name": "r²SCAN", "program": "dft", "known_error": "On oxides and halides in our tests, it missed measured formation enthalpies by 0.07 eV per atom and volumes by 1% on average. Its competing phases and elements may have used any of our builds. Put on one zero, their energies agreed within 0.13 meV per atom in nine of ten, but about one magnetic run in fifty ended in another state."}, "notes": ["A learned potential took the relaxation's first steps, and DFT finished it. No distortion of lower symmetry was looked for, except any that an order of spins or orbitals brings, so the crystal may be unstable against one.", "The hull is built from a list of measured and predicted phases of these elements, in the same method. Most of those were relaxed by a learned potential and then loosely by DFT, which in a few left the potential's cell as it was.", "In our tests the cohesive energies of 22 transition metals missed by 0.4 eV per atom on average, and a compound carries its elements' errors in proportion.", "The formation energy is relative to fcc Ca, fcc Cu and F₂ molecules.", "Its gap is called direct or indirect in the zone of the magnetic cell, which is twice as large as the crystal's primitive cell and folds its bands.", "r²SCAN can choose the wrong magnetic order, or give one to a crystal that really has none."], "caution": "Some of these results are doubtful; see the notes after them.", "structure": {"cell": {"a": 5.388, "c": 10.293}, "sites": [["Ca", "4a", 0, 0, 0.25], ["Cu", "4d", 0, 0.5, 0], ["F", "16l", 0.1787, 0.6787, 0.1278]], "relaxed_in": "r²SCAN", "before_relaxation": {"source": "a measured one from the Crystallography Open Database", "space_group": "I4/mcm", "cell": {"a": 5.377, "c": 10.32}, "sites": [["Ca", "4a", 0, 0, 0.25], ["Cu", "4d", 0, 0.5, 0], ["F", "16l", 0.1757, 0.6757, 0.1281]]}}, "values": {"formation_energy_eV_per_atom": -3.06, "energy_above_hull_meV_per_atom": 0, "cohesive_energy_eV_per_atom": 4.64, "band_gap_eV": 2.34, "gap_is_direct": false, "least_direct_gap_eV": 2.39, "density_g_per_cm3": 3.99, "volume_Å3_per_atom": 12.45, "magnetic_order": "antiferromagnetic", "kind_of_order_is_decided_in_this_method": true, "net_moment_μB_per_formula_unit": 0.0, "dimensions_of_bonding": 3, "is_polar": false, "nearest_neighbours_Å": {"Cu–F": 1.89, "Ca–F": 2.35}, "neighbours": {"Ca": "8 F at 2.35 Å", "Cu": "4 F at 1.89 Å [CuF₄ square]", "F": "1 Cu at 1.89 Å and 2 Ca at 2.35 Å"}, "shortest_distances_of_other_pairs_Å": {"Ca–Cu": 3.73, "Ca–Ca": 3.81, "Cu–Cu": 3.81}, "lowest_mixture_of_other_formulas": [{"formula": "Ca2CuF6", "space_group": "Cmce", "share_of_atoms": 0.75, "formation_energy_eV_per_atom": -3.451, "structure_is_by_analogy": true}, {"formula": "CuF2", "space_group": "P2_1/c", "share_of_atoms": 0.25, "formation_energy_eV_per_atom": -1.833, "structure_is_from": "the Materials Project"}], "energy_above_that_mixture_meV_per_atom": -14}, "measured": ["Measured at an unlisted temperature: a = 5.377 Å and c = 10.320 Å (Angewandte Chemie (German Edition) 83, 440, 1971; COD 1534090). The relaxed volume is 0.1% larger. In the measured cell, the relaxed fractional coordinates put every atom within 0.03 Å of its measured place.", "Measured: volume 12.43 Å³/atom (diffraction)."], "notes_on_the_results": {"notes": ["Through its 8 F, Ca shares edges with 4 Ca, and corners with 8 Cu. Through its 4 F, Cu shares corners with 8 Ca.", "Learned potentials relaxed some other structures of this formula and put them higher, and DFT didn't calculate them. The nearest is in space group Cmc2_1, and is estimated to lie about 95 meV per atom higher.", "The relaxed crystal is itself among the listed phases, one from the Materials Project, and the Materials Project or the COD lists a sample in its space group.", "Without a U, the gap in r²SCAN of a compound with moments on an open d shell can be several times too narrow."]}, "run_times": {"relaxation_and_ground_state": ["r²SCAN single point, 13 runs: from 5 s (12 atoms, 75 k-points, spin-polarised) to 19 s (24 atoms, 54 k-points, spin-polarised, light settings) on 4 vCPUs (AMD EPYC), summing to 2.6 min.", "r²SCAN single point, 2 runs (24 atoms, spin-polarised): 10 s (64 k-points, light settings) and 12 s (128 k-points) on 16 vCPUs (AMD EPYC).", "r²SCAN relaxation (12 atoms, 75 k-points, spin-polarised, 5 steps): 8 s on 4 vCPUs (AMD EPYC).", "r²SCAN single point with band energies, 2 runs (24 atoms, 128 k-points, spin-polarised): 13 s (bands at 26 k-points) and 18 s (bands at 43 k-points) on 16 vCPUs (AMD EPYC).", "Together these used 25 vCPU-minutes."]}}